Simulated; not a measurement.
{"formula": "CuNbO3", "space_group": "R-3c", "property": "large polarons", "method": {"name": "r²SCAN, by Fröhlich's model and Feynman's solution of it, from the band masses, the Born charges and the vibrations at Γ", "program": "dft", "known_error": "In our tests on six simple semiconductors and halides, the electrons' coupling lay within 20% of the value that follows from measurements in five (listed by Devreese, arXiv:cond-mat/0004497) and was half of it in CuCl (whose measured phonon we took from memory), and holes, edges of d or f bands and compounds of Pb, Bi or Po weren't tested."}, "notes": ["Masses are in electron masses, at the polar phonons' energy from each band edge, and α is the Fröhlich coupling. The model leaves out short-range forces, which can trap a carrier whatever its α.", "Here k is in the reciprocal vectors of the cell that is given.", "The remaining notes are on the crystal's structure and ground state.", "r²SCAN binds monovalent Cu in oxides too weakly against divalent Cu and the metal, by about 0.1 eV for each Cu atom in our test against measurement. So it makes Cu₂O unstable against CuO and Cu, though the real one is stable.", "r²SCAN puts Cu's and Ag's filled d levels too high, so such a compound's gap is typically 0.8 to 1.5 eV too narrow, and can close."], "caution": "Some of these results are doubtful; see the notes after them.", "values": {"electron_frohlich_coupling": null, "electron_polaron_binding_meV": null, "electron_polaron_mass_m_e": null, "hole_frohlich_coupling": null, "hole_polaron_binding_meV": null, "hole_polaron_mass_m_e": null, "mean_longitudinal_polar_phonon_meV": null}, "structure": {"cell": {"a": 5.179, "c": 14.231}, "sites": [["Cu", "6a", 0, 0, 0.25], ["Nb", "6b", 0, 0, 0], ["O", "18e", 0.3809, 0, 0.25]], "relaxed_in": "r²SCAN", "starting_structure": "a calculated one from the Open Quantum Materials Database"}, "ground_state": {"method": "r²SCAN", "program": "dft", "energy_above_hull_meV_per_atom": 81, "magnetic_order": "none"}, "notes_on_the_results": {"notes": ["A vibration at Γ is imaginary, at 119i cm⁻¹, so the crystal would distort. That vibration's kinetic energy is 53% O and 44% Nb.", "ε∞ is 12.03. What follows is for the undistorted crystal, and leaves out any vibration that stays imaginary with the long wave's own field. By the others, 1/ε∞ − 1/ε₀, as a mean over directions, is 0.0912, which is over 1/ε∞, as it can be only in an unstable crystal. The longitudinal polar modes that screen most lie between 27 and 80 meV. Of all this, only ε∞ counts as a value.", "Electrons, at the zone-boundary point k = (0, 0.5, 1): the conductivity mass is 0.59, and α uses ⟨√m⟩² = 0.72. Summed over the polar modes, α is 1.27, and with a mean phonon of 55 meV the length √(ħ/2mω) is 9.8 Å. The polaron is bound by 71.3 meV, and its mass is 0.79. With the band's anisotropy, the coupling is taken to add to the polaron's mass as α = 1.62 would in a round band. By direction and band, the masses run from about 0.28 to 3.1 or more, so one mass stands for them only roughly. None of these numbers for the electrons counts as a value, since the crystal would distort.", "Holes, at a point near k = (0, 0.45, 0.09): the conductivity mass is 2.4, and α uses ⟨√m⟩² = 2.6. Summed over the polar modes, α is 2.39, and with a mean phonon of 56 meV the length √(ħ/2mω) is 5.1 Å. The polaron is bound by 137 meV, and its mass is 4.1. By direction and band, the masses run from about 1.4 to 4.5 or more, so one mass stands for them only roughly. So heavy a carrier, with so short a length, may really be a small polaron, which this model doesn't describe. At 0.41 Å⁻¹ from this edge the band is still within 0.05 eV of it, where even the heaviest fitted mass would put it 0.14 eV away. So the band is flatter along that way than the model takes it to be, or has another valley there, and these carriers' values are rough. None of these numbers for the holes counts as a value, since the crystal would distort.", "With so narrow a calculated gap, ε∞ and a light band's mass can be far off, and the polarons' values with them.", "The remaining notes are on the crystal's structure and ground state.", "Another structure of this formula, a measured one (COD 1530352) in space group C2/m, lies 48 meV per atom below the crystal."]}, "run_times": {"this_property": ["r²SCAN DFPT Γ-point phonons, permittivity and Born charges with their ground state (10 atoms, 7×7×7 k-mesh, 9×9×9 k-mesh for the density and further k-points of its own for the field's response): 64 s on 16 vCPUs (Intel Xeon).", "r²SCAN single point with band energies, 2 runs (10 atoms, 6×6×6 k-mesh): 12 s (bands at 1 k-point) and 22 s (bands at 98 k-points) on 4 vCPUs (Intel Xeon).", "r²SCAN single point with band energies (10 atoms, 6×6×6 k-mesh, bands at 197 k-points): 10 s on 16 vCPUs (Intel Xeon).", "Together these used 22 vCPU-minutes."]}}